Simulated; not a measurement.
{"formula": "CaCuMg14O16", "space_group": "P4/mmm", "property": "refractive index and optical absorption", "method": {"name": "r²SCAN by independent particles, moved to HSE06's gap, without excitons, local fields, phonons or spin–orbit coupling", "program": "dft", "known_error": "We have no test on magnets, and in our tests on 54 other crystals with direct gaps over 1.2 eV, it missed the refractive index measured below the gap by 3% on average."}, "notes": ["The onsets share the error of HSE06's gap. In our tests on nine magnetic oxides of copper, HSE06's gap was always wider than the measured one, by 1.4 eV on average.", "Coordinates of k are in the reciprocal axes of the conventional cell.", "The remaining notes are on the crystal's structure and ground state.", "r²SCAN can choose the wrong magnetic order, or give one to a crystal that really has none."], "caution": "Some of these results are doubtful; see the notes after them.", "structure": {"cell": {"a": 8.489, "c": 4.276}, "sites": [["Ca", "1a", 0, 0, 0], ["Cu", "1c", 0.5, 0.5, 0], ["Mg", "2f", 0, 0.5, 0], ["Mg", "4j", 0.254, 0.254, 0], ["Mg", "4m", 0.2561, 0, 0.5], ["Mg", "4o", 0.2523, 0.5, 0.5], ["O", "1b", 0, 0, 0.5], ["O", "1d", 0.5, 0.5, 0.5], ["O", "2e", 0, 0.5, 0.5], ["O", "4k", 0.2506, 0.2506, 0.5], ["O", "4l", 0.264, 0, 0], ["O", "4n", 0.251, 0.5, 0]], "relaxed_in": "r²SCAN", "starting_structure": "a calculated one from the Alexandria database"}, "values": {"refractive_index_at_long_wavelengths": 1.76, "electronic_permittivity": 3.1, "refractive_index_at_589_nm": 1.84, "refractive_index_at_589_nm_by_polarisation": {"across c": 1.7, "along c": 2.08}, "birefringence_at_long_wavelengths": 0.227, "birefringence_at_589_nm": 0.383, "abbe_number": null, "onset_of_direct_absorption_at_1_per_μm_eV": 3.12, "onset_above_band_gap_eV": 0.69, "onset_of_direct_absorption_at_10_per_μm_eV": 3.12, "direct_absorption_at_589_nm_per_μm": 0, "efficiency_of_an_ideal_solar_cell_0.5_μm_thick_by_direct_absorption_percent": 2.3}, "ground_state": {"method": "r²SCAN", "program": "dft", "energy_above_hull_meV_per_atom": 55, "magnetic_order": "ferromagnetic"}, "notes_on_the_results": {"notes": ["Every transition is moved up by 2.54 eV, which makes the least direct gap 3.12 eV, as in HSE06. The band gap in HSE06 is 2.44 eV, and without phonons nothing is absorbed between the two. The calculated cell is nearly 16 copies of a smaller one, whose bands it folds together, so the least direct gap here may be an indirect gap of that smaller cell.", "The transition across r²SCAN's least direct gap, at a point near k = (0.47, 0, 0.27) in this cell's folded zone, is weak: its Kane energy 2|p|²/m is 0.26 eV, as a mean over polarisations (0.00 across c and 0.77 along c). No transition at that point up to 3.0 eV higher has a mean Kane energy of 1 eV. But absorption is strong just above that gap, so the transition across the least direct gap doesn't describe the edge.", "Some polarisation reaches 1 per μm at 3.12 eV, but from 3.96 to 4.51 eV none does, and only at 4.88 eV do they all. By axis, it is first reached at 4.70 eV across c and 3.12 eV along c. In between, the strongest absorption falls back to 0.00 per μm, at 4.16 eV.", "Up to 10 eV, the mean ε₂, smoothed by 0.1 eV, has peaks of 4.5 at 3.2 eV and 0.39 at 5.9 eV.", "The mean index rises by 0.1000 from 656 to 486 nm, for an Abbe number of 8.4, which doesn't count, since with phonons the crystal would absorb some of that light across its indirect gap.", "Sunlight (AM1.5G) offers 7.0 mA/cm² above the band gap of 2.44 eV, of which a film 500 nm thick on a mirror, with no reflection at its front, absorbs 1.2 by direct transitions. With only the radiative loss of a perfect absorber with that gap, a film's efficiency would be 2.3%. That is as uncertain as the absorption near the edge.", "The shift exceeds the gap that it corrects, so the strength of the absorption near the edge is uncertain. Where that absorption is strong, the index is uncertain too, even at long wavelengths. In a magnet one shift for all transitions is crude, and those within an ion's own shell, which colour many such crystals, are missing. Its magnetic order, with its orbitals, has less symmetry than the given structure, and so adds to any difference between polarisations. Domains, or warmth, would average that part out.", "The order of its spins splits polarisations that the given structure makes alike, so the spread of the onsets is unsure, and the birefringence may owe something to that order.", "A weaker band lies below the main absorption, and the onset at 1 per μm may be either's.", "The remaining notes are on the crystal's structure and ground state.", "Another structure of this formula, one from the Materials Project in space group Pmmm, lies 6 meV per atom below the crystal.", "The gap depends on the magnetic order: on the k-points of the final runs in r²SCAN, an order with opposed spins at +10.0 meV per Cu has a gap about 0.4 eV wider than the given order's.", "A distortion to a lower symmetry strains the crystal by up to 0.5% and shifts atoms by up to 0.05 Å, which is averaged out in the structure that is given.", "Without a U, the gap in r²SCAN of a compound with moments on an open d shell can be several times too narrow."]}, "run_times": {"this_property": ["HSE06 single point with band energies (32 atoms, 45 k-points, bands at 8 k-points, spin-polarised): 1.7 min on 16 vCPUs (AMD EPYC).", "r²SCAN single point with independent-particle optics (32 atoms, 108 k-points, 215 bands, k·p interpolation between the k-points, spin-polarised): 72 s on 16 vCPUs (AMD EPYC).", "r²SCAN single point with independent-particle optics (32 atoms, 108 k-points, 1 k-point for the optics, 44 empty bands, spin-polarised): 39 s on 16 vCPUs (AMD EPYC).", "Together these used 57 vCPU-minutes."]}}